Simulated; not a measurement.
{"formula": "Zr2FeGa3", "space_group": "Cm", "property": "altermagnetism and spin splitting", "method": {"name": "r²SCAN", "program": "dft", "known_error": "Its classing of a given order agreed with a second analysis for all 137 antiferromagnets in our tests, so it is as sure as the calculated order and structure."}, "notes": ["These values belong to the calculated collinear order, which may well not be the real one, and another order would have others.", "The remaining notes are on the crystal's structure and ground state.", "r²SCAN puts the magnetic metals Cr, Fe and Co too low in energy beside many of their compounds, so one that has been made can seem unstable, most of all where that element is among its competing phases.", "r²SCAN can give a metal moments that are too large, or that the real one lacks, and can choose the wrong order."], "caution": "The crystal's structure or ground state is in some doubt; see the notes after the results.", "structure": {"cell": {"a": 9.947, "b": 4.204, "c": 6.588, "beta": 131.97}, "sites": [["Zr", "2a", 0, 0, 0], ["Zr", "2a", 0.0635, 0, 0.5617], ["Fe", "2a", 0.363, 0, 0.5407], ["Ga", "2a", 0.3671, 0, 0.1532], ["Ga", "2a", 0.6826, 0, 0.9538], ["Ga", "2a", 0.7043, 0, 0.4224]], "relaxed_in": "r²SCAN", "starting_structure": "a calculated one from the Alexandria database"}, "values": {"is_altermagnet": false, "largest_spin_moment_within_a_sphere_μB": 2.53}, "ground_state": {"method": "r²SCAN", "program": "dft", "energy_above_hull_meV_per_atom": 78, "magnetic_order": "antiferromagnetic"}, "notes_on_the_results": {"notes": ["In the calculated order, spins are opposed in all of the Fe–Fe pairs at 4.20 Å and in half at 5.36 Å. The real crystal's pattern can be another.", "It isn't an altermagnet, since a translation takes one spin's atoms to the other's, which makes the two spins' bands the same at every k-point. None of the orders that were searched is one.", "The remaining notes are on the crystal's structure and ground state.", "The crystal's relaxation moved far from the starting structure.", "In its magnetic order, a distortion shifts atoms by up to 0.02 Å, which is averaged out in the structure that is given."]}}